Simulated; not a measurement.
{"formula": "Ni3CuGa2", "space_group": "P-3m1", "property": "electric field gradients and quadrupole couplings", "method": {"name": "r²SCAN", "program": "our DFT code", "known_error": "In our tests on 74 crystals, 83 quadrupole couplings of various elements lay typically 10% from the measured ones, and within 25% four times in five, though small ones can be far off."}, "notes": ["The gradients are for atoms at rest. Vzz is the tensor's principal value of largest size. A coupling is the size of eQVzz/h, for the isotope's tabulated quadrupole moment Q (Stone, IAEA, INDC(NDS)-0833, 2021). A site's number counts its element's sites in the structure's order."], "caution": "Some of these results are doubtful; see the notes after them.", "structure": {"cell": {"a": 4.022, "c": 9.876}, "sites": [["Ni", "2c", 0, 0, 0.2488], ["Ni", "2d", "1/3", "2/3", 0.0793], ["Ni", "2d", "1/3", "2/3", 0.5794], ["Cu", "2d", "1/3", "2/3", 0.332], ["Ga", "1a", 0, 0, 0], ["Ga", "1b", 0, 0, 0.5], ["Ga", "2d", "1/3", "2/3", 0.8237]], "relaxed_in": "r²SCAN", "starting_structure": "a calculated one from the Alexandria database"}, "values": {"sites": {"Ni1": {"Vzz_1e21_V_per_m2": 1.33, "asymmetry": 0.0, "isotope": "61Ni", "quadrupole_coupling_size_MHz": 5.2, "highest_NQR_line_MHz": 2.6}, "Ni2": {"Vzz_1e21_V_per_m2": -1.21, "asymmetry": 0.0, "isotope": "61Ni", "quadrupole_coupling_size_MHz": 4.75, "highest_NQR_line_MHz": 2.38}, "Ni3": {"Vzz_1e21_V_per_m2": null}, "Cu": {"Vzz_1e21_V_per_m2": -0.22, "asymmetry": 0.0, "Vzz_axis": "along c (towards a neighbouring Ni)", "isotope": "63Cu", "quadrupole_coupling_size_MHz": 1.17, "highest_NQR_line_MHz": 0.587}, "Ga1": {"Vzz_1e21_V_per_m2": 0.53, "asymmetry": 0.0, "isotope": "69Ga", "quadrupole_coupling_size_MHz": 2.18, "highest_NQR_line_MHz": 1.09}, "Ga2": {"Vzz_1e21_V_per_m2": 1.39, "asymmetry": 0.0, "isotope": "69Ga", "quadrupole_coupling_size_MHz": 5.76, "highest_NQR_line_MHz": 2.88}, "Ga3": {"Vzz_1e21_V_per_m2": 0.16, "asymmetry": 0.0, "isotope": "69Ga", "quadrupole_coupling_size_MHz": 0.673, "highest_NQR_line_MHz": 0.336}}}, "ground_state": {"method": "r²SCAN", "program": "our DFT code", "energy_above_hull_meV_per_atom": 22, "magnetic_order": "none"}, "notes_on_the_results": {"notes": ["In 10²¹ V/m², Vzz comes out as −0.08 (asymmetry 0.00) at Ni3. That isn't given as a value, since it changes much with the k-points.", "At Cu, a coarser mesh of k-points changes the gradient by 17%.", "By Löwdin's projections, Cu's d orbitals hold 9.73 electrons, and dxy + dx²−y² − (dxz + dyz)/2 − dz² is 0.00, with z along the axis of Vzz. These counts move charge from anions to cations, so they compare only between sites with like neighbours, and to about 0.03 electron. A positive imbalance makes Vzz more positive, but uneven p orbitals, which aren't counted, often outweigh it.", "The gradient at Ni1 and Ni2 is less sure than the known error says. In our repeats of gradients over 0.3 × 10²¹ V/m² that passed our other checks, our DFT code's and VASP's sizes differed by over a quarter at 17 of 48 sites of Ni and 12 of 44 of Ir, against 4% of all others.", "At Ni1, Ni2, Ga1, Ga2 and Ga3, a coarser mesh of k-points may change the gradient by up to a quarter, or by 0.04 × 10²¹ V/m² where it is small."]}, "run_times": {"this_property": ["Our DFT code, r²SCAN single point with electric field gradients (12 atoms, 1,701 k-points): 22 s on 16 vCPUs (AMD EPYC).", "Our DFT code, r²SCAN single point with electric field gradients (12 atoms, 576 k-points): 29 s on 4 vCPUs (AMD EPYC).", "Our DFT code, r²SCAN single point (12 atoms, 576 k-points): 41 s on 4 vCPUs (AMD EPYC).", "Together these used 11 vCPU-minutes."]}}